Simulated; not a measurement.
{"formula": "RbNa2CeCl6", "space_group": "R3", "property": "Bader charges", "method": {"name": "r²SCAN+U (U = 1 eV on Ce), with Bader's analysis of the density", "program": "our DFT code", "known_error": "In our tests on over 100 crystals, our DFT code's and VASP's mean charges of an element differed by 0.01 e in the median, and by about 0.3 e at most, in perchlorates, where our DFT code's match a calculation with all the electrons."}, "notes": ["A Bader charge is not an oxidation state: in a salt it's usually smaller, and in an alloy it also counts how the atoms share the space.", "Our own script averages the atoms' charges, and gives any maximum of the density on a bond between two like atoms of a non-metal or metalloid to those atoms.", "The remaining notes are on the crystal's structure and ground state.", "In our tests on UO₂, CeO₂ and CeF₃, the gap in r²SCAN+U was about 1 to 3 eV too narrow (against the measured gaps in Chen and Kaltsoyannis, J. Phys. Chem. C 126, 11426, 2022; Lukens et al., Chemical Science, 2023; and Itoh et al., Journal of Luminescence, 2009).", "r²SCAN+U can choose the wrong magnetic order, or give one to a crystal that really has none."], "caution": "The crystal's structure or ground state is in some doubt; see the notes after the results.", "values": {"mean_charges_e": {"Rb": 0.88, "Na": 0.89, "Ce": 2.11, "Cl": -0.79}, "mean_basin_volumes_Å3": {"Rb": 28.8, "Na": 9.5, "Ce": 20.8, "Cl": 37.3}}, "structure": {"cell": {"a": 7.28, "c": 19.563}, "sites": [["Rb", "3a", 0, 0, 0], ["Na", "3a", 0, 0, 0.2087], ["Na", "3a", 0, 0, 0.7211], ["Ce", "3a", 0, 0, 0.5229], ["Cl", "9b", -0.0033, 0.3222, 0.1244], ["Cl", "9b", 0.0949, 0.7415, 0.2847]], "relaxed_in": "r²SCAN+U (U = 1 eV on Ce)", "starting_structure": "a calculated one from the Alexandria database"}, "ground_state": {"method": "r²SCAN+U", "program": "our DFT code", "energy_above_hull_meV_per_atom": 40, "magnetic_order": "ferromagnetic", "kind_of_order_is_decided_in_this_method": false}, "notes_on_the_results": {"notes": ["The basins leave out 2% of the cell, where the density is under 0.001 electrons per bohr³.", "The remaining notes are on the crystal's structure and ground state.", "The magnetic order is undecided, since the lowest states are too close to rank with confidence. The spins lie 7.3 Å or more apart and hardly couple, so they would be paramagnetic at all but the lowest temperatures."]}, "run_times": {"this_property": ["Our DFT code, r²SCAN+U single point with Bader charges (10 atoms, 128 k-points, spin-polarised): 2.1 min on 4 vCPUs (Intel Xeon)."]}}